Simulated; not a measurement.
{"step": "H in the O vacancy → the vacancy + H on a nearby anion, in a cell of charge +1", "site": "a vacancy of O", "place": "6.1 Å into the amorphous HfO₂ from interface 1, monolayer MoS₂ under amorphous HfO₂", "stack": "amorphous HfO₂ on monolayer MoS₂", "series": ["the reactions of one O vacancy (at O159, a vacancy of O) in a stack of amorphous HfO₂ on monolayer MoS₂, by the reagent", "the step H in the O vacancy → the vacancy + H on a nearby anion, in a cell of charge +1, at the O vacancy of amorphous HfO₂ in a stack of amorphous HfO₂ on monolayer MoS₂, by its depth at interface 1, monolayer MoS₂ under amorphous HfO₂", "H in the O vacancy → the vacancy + H on a nearby anion, in a cell of charge +1, at the vacancy that O159 leaves in a stack of amorphous HfO₂ on monolayer MoS₂, and in stacks of the same bonding, by the sheet's metal"], "model": "The clean cell has 198 atoms and is 12.7 × 11.0 Å in the plane. It repeats 6 Å of monolayer MoS₂ and 13 Å of amorphous HfO₂, with no vacuum. The periodic stack alternates unstrained monolayer MoS₂ with amorphous HfO₂, whose outermost O atoms are 11 Å apart, across van der Waals gaps. One S atom has a weak bond of 2.9 Å to an exposed Hf. The oxide's faces have 2.9 hydroxyl groups per nm². The oxide was melted and quenched alone, between flat walls, on the learned potential NEP89, and then annealed on the learned potential PET-MAD, while a restraint kept the film from polarising along the normal. This one was chosen from 8 that r²SCAN+rVV10 relaxed, by their energies, gaps, built-in fields and odd coordinations. r²SCAN+rVV10 aged it by keeping whichever of 252 local disturbances lowered it without ordering the glass further, and relaxed its atoms and its period. It is one model of many possible local structures.", "method": "Plane-wave PAW DFT in our DFT code, with waves that fade out about a cutoff of 510 eV and end at 561, the one k-point (¼, ¼, ¼) and 0.01 eV of Gaussian smearing. A model of springs sketched routes for this step, with its possible partners and the sides from which they meet. A learned potential followed those, and proposed 4 routes. The meta-GGA r²SCAN took a single point at each one's top, and relaxed the ends of the lowest 3, with all atoms free in a fixed lattice. It ran a climbing-image nudged elastic band of five inner images on 1 of them. The screened hybrid HSE06 then relaxed that route's ends and band again. The values in the double range-separated hybrid HISS are single points on HSE06's structures. In this stack r²SCAN has rVV10 and HSE06 has D3(BJ), and the others have no dispersion. A charge's periodic images are removed by this study's own solution of Komsa and Pasquarello's model for layered dielectrics. A band edge is the bulk's in the same functional, lined up by the potential in its layer. In the model that corrects for periodic images, the sheet has its bulk crystal's permittivities over one layer's spacing, and a further 0.6 Å of vacuum, with smoothed edges, parts it from the insulator on each side. That width was fitted to the far atoms' potentials in 58 charged states of such stacks with glasses, and in five with h-BN. Every functional's start, top and end were solved with a search for lower electronic states. This is one step at one site of one model, and another mechanism can be lower. The energies have no vibrations, tunnelling or temperature.", "known_errors": "Against 10 measured activation energies of H₂'s reaction with dangling bonds and of the H's loss, with zero-point terms, HSE06 was 0.35 eV off on average (16% of their size). That missed our marks, but beat predicting no change between like cases. The others' mean misses were: HISS 0.36 eV (17%), r²SCAN 0.39 eV (18%). At the Si and Ge of a channel, its barriers counted from H₂ in the gas were on average 0.33 eV too low (21%), and its energies to free an H atom 0.48 eV too high (18%). Some of the measured barriers count from H₂ dissolved in the oxide, which could move that first error by 0.1 eV (6%) either way. Those are all in Si, SiGe, SiC or SiO₂, and no other material's, passivant's or step's energy was checked. In 162 cases drawn at random, a wider search from another seed found a top over 0.1 eV lower in r²SCAN for 11, by up to 1.05 eV (65% of its barrier). In 124 cases, VASP's r²SCAN barrier on the same structures differed by 0.01 eV on average (0.9%).", "notes": ["In r²SCAN the end has an electron in the stack's own bands, or on atoms further from the site. Its energy then may depend on this thin cell, so no barrier or reaction energy uses it."], "conventions": "The reaction energy is the end's less the start's. Each is this route's own local minimum, with the reactants or the products side by side, and their lowest form can lie well under it. Atoms keep their numbers in the clean stack, but for added ones and the site's own H, which follow those, and z runs across the layers. Each near atom is given in one periodic image, so a bond may cross the cell's edge. An IAO charge is an atom's charge in our DFT code's intrinsic atomic orbitals. This thin cell's gap is wider than the bulk's, so it can hold a carrier on atoms that it would leave in a thick layer.", "bonds_in_HSE06": {"broken": ["Hf71–H199", "Hf88–H199"], "formed": ["O110–H199"]}, "barrier_eV": {"HSE06": 2.8, "HISS": 3.03, "r²SCAN": 2.76}, "reverse_barrier_eV": {"HSE06": 0.29, "HISS": 0.36}, "reaction_energy_eV": {"HSE06": 2.51, "HISS": 2.67}, "agreement_of_the_functionals": {"spread_of_the_barrier": "0.27 eV, or 10% of HSE06's barrier", "all_give_the_reaction_energy_one_sign": true}, "paths": {"HSE06": {"distance_along_it_angstrom": [0.0, 0.61, 1.34, 1.93, 2.64, 3.35, 4.03], "uncorrected_energy_eV": [0.0, 0.01, 0.35, 1.17, 2.8, 2.66, 2.52], "lengths_angstrom": {"Hf71–H199": [2.05, 2.06, 2.47, 2.98, 3.44, 3.97, 4.49], "Hf88–H199": [2.0, 2.01, 2.09, 2.13, 2.2, 2.65, 2.96], "O110–H199": [2.66, 2.65, 2.37, 1.93, 1.13, 0.97, 0.98]}}, "r²SCAN": {"note": "These energies are of the electronic state that the band followed. With the atoms unmoved, the search for lower states lowered the end by 0.16 eV. Only the start, top and end were searched.", "distance_along_it_angstrom": [0.0, 0.56, 1.2, 1.9, 2.57, 3.18, 3.81], "uncorrected_energy_eV": [0.0, 0.01, 0.33, 1.38, 2.75, 2.65, 2.5], "lengths_angstrom": {"Hf71–H199": [2.06, 2.08, 2.48, 3.08, 3.52, 4.01, 4.54], "Hf88–H199": [2.0, 2.02, 2.09, 2.14, 2.25, 2.69, 3.01], "O110–H199": [2.66, 2.63, 2.38, 1.83, 1.09, 0.97, 0.98]}}}, "hydrogen's_vibrations_in_r²SCAN": {"moving_atoms_with_all_others_held": ["H199"], "harmonic_modes_per_cm": {"start": [820, 913, 1487], "top": [263, 878, 1621], "end": [723, 865, 3320]}, "note": "The top's unstable mode needs atoms that are held here, so it isn't among these, and the top's zero-point term keeps a mode too many.", "zero_point_energy_to_add_eV": {"barrier": {"H": -0.028, "D": -0.02}, "reverse_barrier": {"H": -0.133, "D": -0.094}, "reaction_energy": {"H": 0.105, "D": 0.074}}}, "rates": {"about": "Estimates as (kT/h) exp(−barrier/kT), with any zero-point term above, and with no entropy or tunnelling. They are for atoms that already lie as at that end, so the supply of a reactant isn't in them. A barrier under 0.15 eV has none, nor has a path with no top between its ends, or an end that is held or that lies over a dip. The isotope ratio is from the harmonic partition functions of the modes above. An error of 0.1 eV is a factor of 18 at 125 °C, and of 6 at 400 °C.", "forward at 125 °C": {"log10_per_second": {"HSE06": -22.2, "HISS": -25.1, "r²SCAN": -21.7}, "spread_in_decades": 3.4, "rate_over_that_with_D_for_every_moving_H": 1.1}, "forward at 400 °C": {"log10_per_second": {"HSE06": -7.6, "HISS": -9.3, "r²SCAN": -7.3}, "spread_in_decades": 2.0, "rate_over_that_with_D_for_every_moving_H": 1.0}, "reverse at 125 °C": {"log10_per_second": {"HSE06": 10.9, "HISS": 10.0}, "spread_in_decades": 0.9, "rate_over_that_with_D_for_every_moving_H": 2.7}, "reverse at 400 °C": {"log10_per_second": {"HSE06": 12.0, "HISS": 11.4}, "spread_in_decades": 0.6, "rate_over_that_with_D_for_every_moving_H": 1.7}}, "electrons_in_HSE06": {"gap of monolayer MoS₂, eV": 2.12, "start": {"iao_charges": {"H199": -0.33, "Hf88": 1.48, "Hf52": 1.57, "Hf71": 1.53, "O110": -0.72}}, "top": {"iao_charges": {"H199": 0.17, "Hf88": 1.29, "Hf52": 1.44, "Hf71": 1.44, "O110": -0.72}, "localised orbitals over the valence edge of monolayer MoS₂": [{"eV": 1.78, "spin": "both", "filling": 1.0, "largest_shares": {"H199": 0.3, "Hf88": 0.13, "Hf71": 0.1, "O110": 0.08}}]}, "end": {"iao_charges": {"H199": 0.4, "Hf88": 1.25, "Hf52": 1.42, "Hf71": 1.36, "O110": -0.7}, "localised orbitals over the valence edge of monolayer MoS₂": [{"eV": 2.13, "spin": "both", "filling": 1.0, "largest_shares": {"Hf88": 0.24, "Hf71": 0.17, "Hf52": 0.09, "Hf58": 0.06}}]}}, "ends_in_HSE06": {"start": [{"atom": "H199", "bonds_angstrom": {"Hf88": 2.003, "Hf71": 2.054}, "bond_angles_degrees": [134.3]}, {"atom": "Hf88", "bonds_angstrom": {"H199": 2.003, "O176": 2.045, "O120": 2.102, "O110": 2.117, "O100": 2.137, "O180": 2.231, "O104": 2.272}}, {"atom": "Hf52", "bonds_angstrom": {"O95": 2.015, "O108": 2.067, "O174": 2.093, "O143": 2.102, "O168": 2.128, "O186": 2.307}}, {"atom": "Hf71", "bonds_angstrom": {"O179": 2.034, "O151": 2.05, "H199": 2.054, "O185": 2.093, "O186": 2.119, "O150": 2.206, "O107": 2.516}}, {"atom": "O110", "bonds_angstrom": {"Hf53": 1.988, "Hf93": 2.103, "Hf88": 2.117}, "bond_angles_degrees": [94.5, 102.4, 106.7]}], "end": [{"atom": "H199", "bonds_angstrom": {"O110": 0.975}}, {"atom": "Hf88", "bonds_angstrom": {"O176": 2.021, "O100": 2.085, "O120": 2.125, "O104": 2.245, "O110": 2.286, "O180": 2.328}}, {"atom": "Hf52", "bonds_angstrom": {"O95": 2.024, "O174": 2.086, "O108": 2.112, "O168": 2.178, "O186": 2.229, "O143": 2.245}}, {"atom": "Hf71", "bonds_angstrom": {"O179": 2.048, "O186": 2.077, "O151": 2.086, "O185": 2.1, "O150": 2.282, "O107": 2.504}}, {"atom": "O110", "bonds_angstrom": {"H199": 0.975, "Hf53": 2.123, "Hf93": 2.204, "Hf88": 2.286}, "bond_angles_degrees": [90.3, 101.2, 103.5, 108.5, 123.5, 125.8]}]}, "near_atoms_in_HSE06_angstrom": {"start": {"H199": [0.12, 1.14, 1.26], "O110": [0.83, -0.55, -0.67], "Hf88": [1.88, 1.0, 0.32], "O104": [1.81, -0.72, 1.8], "Hf52": [-2.65, 0.78, -0.05], "O95": [-2.16, -0.06, -1.81], "Hf93": [1.97, -2.09, 0.2], "O168": [-1.36, 2.2, -0.97], "Hf53": [1.47, -0.56, -2.55], "O120": [2.39, 1.25, -1.7], "O100": [1.37, 3.02, -0.16], "O186": [-2.24, 0.87, 2.22], "O180": [3.44, -0.49, -0.24], "Hf71": [-0.44, 1.35, 3.23], "O183": [0.23, 0.72, -3.46], "O124": [0.03, -2.05, -2.96], "O105": [0.68, -3.58, -0.47], "O129": [-1.96, -3.05, -0.94], "Hf58": [-0.51, 3.8, 0.03], "O157": [2.36, -2.46, -1.99], "O185": [-0.28, -0.64, 3.88], "O107": [-1.26, 3.32, 1.9], "O176": [3.15, 1.53, 1.84], "O179": [0.96, 2.81, 3.01]}, "top, those over 0.1 Å from the start": {"H199": [0.0, 0.0, 0.0], "O110": [0.72, -0.59, -0.64], "Hf52": [-2.54, 0.82, 0.0], "O168": [-1.51, 2.35, -1.12], "O180": [3.37, -0.55, -0.2], "Hf71": [-0.48, 1.27, 3.16], "O107": [-1.33, 3.25, 1.83], "O179": [0.94, 2.71, 2.85]}, "end, those over 0.1 Å from the start": {"H199": [-0.28, -0.73, -0.85], "O110": [0.68, -0.64, -0.76], "Hf88": [1.77, 1.03, 0.35], "O104": [1.7, -0.71, 1.77], "Hf52": [-2.54, 0.85, 0.05], "O95": [-2.03, -0.05, -1.69], "O168": [-1.54, 2.38, -1.14], "Hf53": [1.54, -0.58, -2.7], "O120": [2.32, 1.11, -1.7], "O186": [-2.33, 0.88, 2.27], "O180": [3.35, -0.58, -0.24], "Hf71": [-0.5, 1.32, 3.14], "Hf58": [-0.51, 3.67, 0.07], "O107": [-1.36, 3.34, 1.92]}}, "other_routes_in_r²SCAN": ["Its end relaxed to the start's bonds, or most of the way.", "Its end relaxed to the start's bonds, or most of the way."], "run_times": ["r²SCAN relaxation in our DFT code (198 atoms): 98 s on 16 vCPUs (AMD EPYC).", "r²SCAN single point with a search for lower states in our DFT code, 5 runs (198 atoms): 454 to 3,378 s each on 16 vCPUs (AMD EPYC, Intel Xeon, Intel Xeon 6975P-C).", "sketches of the reaction's routes from a model of springs: 3 s on 2 vCPUs (Intel Xeon).", "searches for saddles and their ends with a learned potential, and not DFT (198 atoms): 26 s on one shared H100.", "r²SCAN single point in our DFT code, 4 runs (198 atoms): 64 to 127 s each on 16 vCPUs (AMD EPYC, Intel Xeon).", "r²SCAN relaxation of a reaction's end in our DFT code, 6 runs (198 atoms): 182 to 662 s each on 16 vCPUs (AMD EPYC, AMD EPYC 9755, Intel Xeon).", "r²SCAN elastic band in our DFT code (198 atoms): 2,823 s on 16 vCPUs (Intel Xeon).", "HSE06 relaxation in our DFT code (198 atoms): 648 s on 16 vCPUs (AMD EPYC).", "HSE06 single point with a search for lower states in our DFT code (198 atoms): 58 s on one H200.", "HSE06 relaxation of a reaction's end in our DFT code, 2 runs (198 atoms): 1,136 to 1,930 s each on 16 vCPUs (Intel Xeon, Intel Xeon 6975P-C).", "HSE06 elastic band in our DFT code (198 atoms): 175 s on one H100.", "HSE06 single point with a search for lower states in our DFT code, 2 runs (198 atoms): 1,341 to 2,166 s each on 32 vCPUs (AMD EPYC, Intel Xeon).", "HSE06 single point with a search for lower states in our DFT code, 2 runs (198 atoms): 59 to 62 s each on one H100.", "HISS single point with a search for lower states in our DFT code, 4 runs (198 atoms): 1,610 to 1,934 s each on 32 vCPUs (AMD EPYC, Intel Xeon).", "HISS single point with a search for lower states in our DFT code (198 atoms): 92 s on one H100.", "r²SCAN displacements of hydrogen in our DFT code, 3 runs (198 atoms): 376 to 896 s each on 16 vCPUs (AMD EPYC, Intel Xeon, Intel Xeon Platinum 8488C)."]}